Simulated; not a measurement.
{"formula": "LiTl2ScF6", "space_group": "Fm-3m", "property": "effective masses", "method": {"name": "r²SCAN without spin–orbit coupling or phonons, as the bare bands' conductivity masses, averaged over each edge's carriers at 300 K", "program": "The DFT code and BoltzTraP2 26.3.1", "known_error": "Without spin–orbit coupling, masses in compounds of Tl, Pb, Bi, Po or At can be far off, and in our tests on two lead chalcogenides were about four times the measured ones or more."}, "notes": ["The distance to the next band is the least at one k-point, among the states within 0.1 eV of the edge.", "Spin–orbit coupling on its heavy atoms can change the masses markedly.", "The remaining notes are on the crystal's structure and ground state.", "The gap of a halide in r²SCAN is typically 25 to 35% too narrow, by our tests.", "With spin–orbit coupling a gap in r²SCAN is usually too narrow, so it needn't be nearer the real one than the gap without."], "values": {"electron_mass_mₑ": 0.46, "electron_density_of_states_mass_mₑ": 1.1, "effective_density_of_conduction_states_at_300_K_per_cm3": 2.8e+19, "conduction_bottom_at": "X", "distance_to_the_next_conduction_band_eV": 0.81, "hole_mass_mₑ": 1.6, "hole_density_of_states_mass_mₑ": 9.8, "effective_density_of_valence_states_at_300_K_per_cm3": 7.8e+20, "valence_top_at": "X", "distance_to_the_next_valence_band_eV": 0.0}, "structure": {"cell": {"a": 8.334}, "sites": [["Li", "4a", 0, 0, 0], ["Tl", "8c", 0.25, 0.25, 0.25], ["Sc", "4b", 0.5, 0.5, 0.5], ["F", "24e", 0.2563, 0, 0]], "relaxed_in": "r²SCAN", "starting_structure": "a calculated one from the Alexandria database"}, "ground_state": {"method": "r²SCAN", "program": "dft", "energy_above_hull_meV_per_atom": 0, "magnetic_order": "none"}, "run_times": {"this_property": ["r²SCAN single point with band energies, 3 runs (10 atoms, 4×4×4 k-mesh): from 3 s (bands at 20 k-points) to 13 s (bands at 150 k-points) on 4 vCPUs, summing to 21 s.", "r²SCAN single point with band energies, 3 runs (10 atoms, 4×4×4 k-mesh): from 5 s (bands at 205 k-points) to 6 s (bands at 320 k-points) on 16 vCPUs, summing to 16 s.", "BoltzTraP2, band interpolation and Boltzmann transport (10 atoms, 3 bands, 436 irreducible k-points): 10 s on 4 vCPUs (AMD EPYC).", "Together these used 6.3 vCPU-minutes."]}}